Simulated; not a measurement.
{"formula": "C4H4BrN2NaO3", "space_group": "C2/c", "property": "point defect", "of": {"defect": "N vacancy", "site": ["N", "8f", 0.2505, 0.493, 0.9917]}, "method": {"name": "DD-RSH-CAM supercell at one k-point, with the atoms held where r²SCAN+rVV10 left them after a search in PBEsol, and corrected for its size", "program": "VASP 6.6.1, with our DFT code for the band gap and the permittivities, and pydefect 0.10.1 for the correction", "known_error": "Seven anion vacancies' levels were 0.2 eV from measured ones on average."}, "notes": ["Charges from +3 to −1 were calculated, in a supercell of 180 atoms whose images lie 12.8 Å apart. There, at one mean-value k-point, away from Γ, VASP relaxed eleven defect structures with PBEsol, and then, with r²SCAN+rVV10, the best at each charge that the defect held. A relaxation stops, often at its first step in the second functional, once it is predicted to gain under 4 meV more in the first or 8 meV in the second, and that gain is counted. One that runs out of steps may have up to 50 meV left. The size correction (after Kumagai and Oba) uses a static permittivity of 3.8 to 5.0 by axis. Of two sites it is on the one that is lowest at a charge of +3, by 0.12 eV in PBEsol. Its other charges were started only there, and on another site its levels may differ.", "Only the nearest neighbours are listed, so longer bonds may be left out.", "In our tests on nine oxides of Zn, Cd or main-group metals, DD-RSH-CAM's gap was always wider than the measured one, by 0.7 eV on average. So this gap may be too wide, and levels may lie nearer one edge or both than is given.", "The remaining notes are on the crystal's structure and ground state.", "The gap in r²SCAN+rVV10 is typically 20 to 30% too narrow, by our tests."], "caution": "Some of these results are doubtful; see the notes after them.", "structure": {"cell": {"a": 14.031, "b": 7.128, "c": 13.854, "beta": 103.03}, "sites": [["Na", "4e", 0, 0.1212, 0.25], ["Na", "4e", 0, 0.6339, 0.25], ["C", "8f", 0.1132, 0.1022, 0.6157], ["C", "8f", 0.1657, 0.083, 0.4599], ["C", "8f", 0.2135, 0.0473, 0.6699], ["C", "8f", 0.2246, 0.4556, 0.8915], ["O", "8f", 0.0454, 0.1258, 0.6565], ["O", "8f", 0.1535, 0.3596, 0.8571], ["O", "8f", 0.1489, 0.1151, 0.3709], ["N", "8f", 0.101, 0.1347, 0.5164], ["N", "8f", 0.2505, 0.493, 0.9917], ["H", "8f", 0.0377, 0.2005, 0.4791], ["H", "8f", 0.2044, 0.4464, 0.0349], ["H", "8f", 0.2107, 0.0359, 0.2349], ["H", "8f", 0.2483, 0.3221, 0.3021], ["Br", "8f", 0.0847, 0.3701, 0.125]], "relaxed_in": "r²SCAN+rVV10", "starting_structure": "a measured one from the Crystallography Open Database"}, "values": {"host_band_gap_eV": 6.77, "stable_charges": [1, 0, -1], "transition_levels": [{"charges": "+1/0", "above_valence_band_eV": 2.66, "below_conduction_band_eV": 4.11}, {"charges": "0/-1", "above_valence_band_eV": 4.78, "below_conduction_band_eV": 2.0}]}, "ground_state": {"method": "r²SCAN+rVV10", "program": "our DFT code", "energy_above_hull_meV_per_atom": 88, "magnetic_order": "none"}, "notes_on_the_results": {"notes": ["VASP then ran DD-RSH-CAM on three of the defect's structures and on the perfect cell, with the atoms held. Those are the states that were stable in r²SCAN or might become so, and the hybrid hasn't tested any other charge. The valence-band top is the perfect cell's highest level, moved by r²SCAN's step from its k-point to the true top, and the gap of 6.8 eV is DD-RSH-CAM's by our DFT code. DD-RSH-CAM's share of exact exchange falls from 100% at short range to 37% at long range, which is the inverse of the crystal's electronic permittivity, and is half way between at 0.4 Å.", "As the Fermi level rises through the gap, the defect's charge goes from +1 to 0, then −1. (+1/0) lies 2.66 eV above the valence-band top and 4.11 eV below the conduction-band bottom. (0/−1) lies 4.78 eV above the valence-band top and 2.00 eV below the conduction-band bottom.", "Counting from the valence-band top, the study from r²SCAN+rVV10's energies, in HSE06's gap of 4.5 eV, has (+1/0) at 1.49 eV; (0/−1) at 3.36 eV. That puts (+1/0) 2.98 eV and (0/−1) 1.11 eV below HSE06's conduction-band bottom.", "At a charge of +1, one O atom nearby moves 1.3 Å towards the site, and then has 1 H at 1.08 Å and 1 C at 1.27 Å, and 4 atoms have between them formed 1 H–O bond of 1.08 Å and 1 C–C bond of 1.54 Å. At a charge of 0, with one unpaired electron and 71% of the atoms' spin on one O and one C, one O atom nearby moves 1.2 Å towards the site, and then has 1 H at 1.00 Å, and 4 atoms have between them formed 1 H–O bond of 1.00 Å and 1 C–C bond of 1.43 Å. At a charge of −1, one H atom nearby moves 2.2 Å, into the empty site, and then has 1 C at 1.13 Å, and 3 atoms have between them formed 1 C–H bond of 1.13 Å and 1 C–C bond of 1.56 Å.", "At a charge of −1, DD-RSH-CAM leaves a force of 1.3 eV/Å, net of any in the perfect cell, on an atom, so that state might gain up to some tenths of an eV by relaxing.", "The remaining notes are on the crystal's structure and ground state.", "Its volume ends 5% smaller than in the measured structure from which it began."]}, "run_times": {"this_property": ["Our DFT code, r²SCAN DFPT permittivity and Born charges with their ground state (60 atoms, 16 k-points, further k-points of its own for the field's response): 52 s on 16 vCPUs (Intel Xeon).", "Our DFT code, RPA@r²SCAN dielectric matrix at one q-point with its ground state (60 atoms, 3 k-points, 2,815 empty bands, 100 eV screening cutoff): 6.0 min on 16 vCPUs (Intel Xeon).", "Our DFT code, DD-RSH-CAM single point (60 atoms, 15 k-points): 3.5 min on 32 vCPUs (Intel Xeon).", "Our DFT code, r²SCAN single point, 2 runs (60 atoms): 8 s (16 k-points) and 14 s (72 k-points) on 16 vCPUs (AMD EPYC).", "Our DFT code, r²SCAN single point with band energies, 3 runs (60 atoms): from 11 s (16 k-points, bands at 6 k-points) to 41 s (36 k-points, bands at 4 k-points) on 16 vCPUs, summing to 77 s.", "Our DFT code, HSE06 single point (60 atoms, 15 k-points): 2.3 min on 32 vCPUs (Intel Xeon).", "Our DFT code, r²SCAN DFPT Γ-point phonons, permittivity and Born charges with their ground state (60 atoms, 16 k-points, further k-points of its own for the field's response): 2.5 min on 16 vCPUs (AMD EPYC).", "pydefect, finite-size charge corrections, 14 runs: 2 to 4 s each on 4 vCPUs, summing to 42 s.", "Its runs, timed or not, include those on the perfect crystal, and the semilocal search for the defect's structures."]}}